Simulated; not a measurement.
{"material": "amorphous Y₀.₈La₀.₂O₁.₅ on GaN", "family": "amorphous insulators on GaN and silicon carbide", "design": {"channel": "GaN", "host": "Y", "guest": "La", "share": 0.2, "nitrogen": 0}, "what": "one cell of amorphous Y₀.₈La₀.₂O₁.₅", "formula": "La8Y32O60", "method": "Quenched from the melt with the learned potential PET-MAD, which also gave the vibrations, and relaxed with its cell in r²SCAN (our DFT code). The gap with vibrations is from one snapshot, so its difference from the gap at rest is noisy. A gap is at Γ. It passes over one filled level for every 20 anions, and up to as many empty ones that are spread over fewer than ten atoms. The optical permittivity is from r²SCAN in VASP.", "check_against_measurements": {"summary": "Barriers for holes were compared with 18 photoemission values from three groups, mostly of simple oxides on GaN. A change of insulator within one group's values was 0.63 eV off, against 1.03 eV for predicting no change, but among the metal oxides alone it was hardly better than predicting no change. Barriers for electrons failed the same check (1.6 eV off, no better than no change), and oxynitrides, the interface's own dipole and the other properties are unchecked.", "properties": {"barrier for holes": {"bar": "missed, with an error in a change of 0.63 eV, where 0.5 was allowed and predicting no change gives 1.03", "least_change_taken_as_resolved": "0.65 eV"}}, "failed": {"barrier for electrons": "an error in a change of 1.63 eV, against a bar of 0.50 and 1.60 for predicting no change"}}, "known_limit": "Against 12 measured cases on GaN and SiC, ten of this method's conduction edges were within about 0.8 eV, as often high as low. MgO's was about 3 eV too low, and that of an oxide of Al and Ti 1.5 eV too high. So a change in the barrier for electrons between insulators was no better than predicting none.", "caveats": ["By our own rule, a cell is partly crystallised if its cations' strongest Bragg peak is over half a perfect crystal's. Glassy ones have 0.15 to 0.4 of it, and some lie between.", "The hybrid's gaps of these glasses can miss those of real films by about 2 eV either way. Silica's is 9.9 eV against a measured 8.9 (Afanas'ev and Stesmans, 2000), and MgO's barriers on GaN are 2.3 eV for holes and 0.1 for electrons, against a measured 1.2 and 2.8 (Supardan and colleagues, 2019)."], "quench_ps": 13.8, "partly_crystallised": true, "density_g_cm3": 5.0, "optical_permittivity_zz": 3.721, "gap_ev": {"r2scan": 3.882, "hse06": 4.865, "dielectric_dependent_pbe0": 5.762, "dielectric_dependent_pbe0_with_vibrations": 5.406}, "cations": {"La": {"anions_around": 6.125, "median_bond_angstrom": 2.461}, "Y": {"anions_around": 5.906, "median_bond_angstrom": 2.265}}, "largest_force_left_ev_angstrom": 0.046, "structure_from_learned_potential": {"lattice_angstrom": [[11.779, 0.0, 0.0], [0.0, 11.779, 0.0], [0.0, 0.0, 11.779]], "sites_fractional": [["La", 0.9399, 0.2781, 0.1345], ["Y", 0.39, 0.0682, 0.7032], ["La", 0.2373, 0.253, 0.2244], ["Y", 0.2133, 0.7753, 0.6997], ["Y", 0.3926, 0.9493, 0.0989], ["O", 0.9913, 0.0472, 0.8313], ["O", 0.8784, 0.6646, 0.7837], ["Y", 0.6423, 0.9562, 0.5847], ["O", 0.093, 0.4235, 0.5845], ["O", 0.0835, 0.6813, 0.6008], ["O", 0.8226, 0.5071, 0.5981], ["O", 0.664, 0.7761, 0.5527], ["O", 0.9136, 0.3622, 0.3264], ["Y", 0.5212, 0.2581, 0.1416], ["O", 0.068, 0.6772, 0.1061], ["O", 0.6212, 0.3527, 0.5117], ["O", 0.859, 0.1186, 0.2313], ["O", 0.492, 0.8793, 0.4012], ["Y", 0.1561, 0.5508, 0.2219], ["O", 0.4978, 0.8106, 0.0252], ["Y", 0.6854, 0.7838, 0.01], ["O", 0.7393, 0.987, 0.9642], ["La", 0.2157, 0.4377, 0.9605], ["O", 0.8715, 0.1867, 0.4927], ["Y", 0.9136, 0.1241, 0.6739], ["O", 0.2805, 0.1894, 0.8117], ["Y", 0.4314, 0.2796, 0.8765], ["Y", 0.352, 0.7667, 0.3742], ["O", 0.53, 0.6703, 0.3046], ["O", 0.7016, 0.2779, 0.1738], ["O", 0.5459, 0.9821, 0.749], ["O", 0.351, 0.4225, 0.5611], ["O", 0.523, 0.2412, 0.7197], ["Y", 0.9068, 0.7638, 0.191], ["O", 0.7325, 0.8542, 0.1875], ["Y", 0.7087, 0.4752, 0.142], ["Y", 0.4628, 0.2639, 0.5333], ["Y", 0.0356, 0.2901, 0.4513], ["O", 0.5117, 0.451, 0.1777], ["O", 0.5079, 0.0828, 0.5373], ["Y", 0.2075, 0.5358, 0.4833], ["O", 0.333, 0.4233, 0.7996], ["O", 0.8483, 0.7345, 0.3838], ["O", 0.8475, 0.4115, 0.025], ["O", 0.1951, 0.9287, 0.0708], ["Y", 0.1438, 0.9889, 0.2387], ["Y", 0.2027, 0.755, 0.0114], ["Y", 0.4828, 0.0529, 0.3529], ["O", 0.3621, 0.9751, 0.9093], ["O", 0.7813, 0.9938, 0.7025], ["Y", 0.7208, 0.0368, 0.1404], ["O", 0.0996, 0.1315, 0.3667], ["O", 0.1107, 0.1478, 0.1124], ["Y", 0.1644, 0.04, 0.5264], ["O", 0.7001, 0.4749, 0.333], ["O", 0.3498, 0.2942, 0.0521], ["O", 0.348, 0.7018, 0.8074], ["O", 0.3247, 0.6687, 0.5623], ["O", 0.2596, 0.9469, 0.6631], ["Y", 0.4749, 0.8354, 0.8443], ["Y", 0.4579, 0.6419, 0.1295], ["Y", 0.6605, 0.7965, 0.3612], ["O", 0.3348, 0.7893, 0.1855], ["O", 0.173, 0.3868, 0.3549], ["O", 0.8586, 0.5848, 0.1903], ["O", 0.7043, 0.9936, 0.4003], ["La", 0.9008, 0.8735, 0.8358], ["Y", 0.9869, 0.5468, 0.6843], ["Y", 0.2191, 0.3069, 0.6705], ["Y", 0.8898, 0.0279, 0.3902], ["O", 0.1949, 0.8788, 0.41], ["O", 0.0642, 0.4961, 0.8479], ["O", 0.3111, 0.5816, 0.3277], ["O", 0.6322, 0.6167, 0.0547], ["O", 0.574, 0.2059, 0.9646], ["O", 0.541, 0.0599, 0.1726], ["O", 0.4794, 0.2519, 0.3379], ["O", 0.6502, 0.7706, 0.8261], ["O", 0.9903, 0.8976, 0.2892], ["Y", 0.8671, 0.5466, 0.3742], ["La", 0.9298, 0.5766, 0.9745], ["La", 0.5039, 0.4871, 0.3681], ["Y", 0.0273, 0.7887, 0.4504], ["O", 0.2999, 0.1753, 0.568], ["O", 0.2846, 0.5859, 0.0609], ["O", 0.3206, 0.0574, 0.2518], ["O", 0.0591, 0.6135, 0.3702], ["O", 0.5898, 0.5274, 0.7115], ["O", 0.114, 0.8186, 0.857], ["Y", 0.7144, 0.6645, 0.688], ["La", 0.735, 0.2727, 0.3689], ["O", 0.7839, 0.2348, 0.7513], ["La", 0.1641, 0.0496, 0.9175], ["Y", 0.6959, 0.3762, 0.6718], ["Y", 0.6702, 0.1067, 0.8345], ["Y", 0.4092, 0.5555, 0.6942], ["O", 0.8722, 0.7708, 0.0042], ["O", 0.109, 0.399, 0.1214], ["O", 0.0797, 0.1909, 0.6168], ["O", 0.9915, 0.9577, 0.5407]]}, "structure_after_r2scan": {"lattice_angstrom": [[11.867, 0.082, -0.007], [0.082, 11.738, 0.096], [-0.007, 0.096, 11.721]], "sites_fractional": [["La", 0.9405, 0.2797, 0.1342], ["Y", 0.3865, 0.0635, 0.7062], ["La", 0.234, 0.2522, 0.2224], ["Y", 0.2132, 0.7717, 0.7012], ["Y", 0.3936, 0.9541, 0.0966], ["O", 0.9897, 0.0447, 0.8287], ["O", 0.8802, 0.6646, 0.7818], ["Y", 0.6393, 0.9535, 0.5839], ["O", 0.0924, 0.4229, 0.582], ["O", 0.0873, 0.6783, 0.6001], ["O", 0.824, 0.5056, 0.5992], ["O", 0.6664, 0.7741, 0.5527], ["O", 0.9135, 0.363, 0.3244], ["Y", 0.5208, 0.2619, 0.1434], ["O", 0.0686, 0.6819, 0.1088], ["O", 0.6203, 0.3487, 0.5143], ["O", 0.8584, 0.1184, 0.2292], ["O", 0.4941, 0.879, 0.4044], ["Y", 0.1577, 0.5512, 0.2226], ["O", 0.4978, 0.8142, 0.0262], ["Y", 0.6851, 0.7882, 0.0121], ["O", 0.7356, 0.9853, 0.9618], ["La", 0.221, 0.4436, 0.9592], ["O", 0.8733, 0.1853, 0.4897], ["Y", 0.9113, 0.1221, 0.672], ["O", 0.2745, 0.1887, 0.8134], ["Y", 0.4281, 0.2708, 0.8787], ["Y", 0.3549, 0.767, 0.3777], ["O", 0.53, 0.6722, 0.3078], ["O", 0.7005, 0.2783, 0.1725], ["O", 0.5441, 0.9765, 0.7476], ["O", 0.3509, 0.4212, 0.5622], ["O", 0.5177, 0.2276, 0.7235], ["Y", 0.9068, 0.767, 0.1912], ["O", 0.7337, 0.8602, 0.1877], ["Y", 0.7091, 0.4781, 0.1425], ["Y", 0.4626, 0.2604, 0.5369], ["Y", 0.0355, 0.2905, 0.4504], ["O", 0.5128, 0.4535, 0.1789], ["O", 0.5035, 0.0795, 0.5376], ["Y", 0.2081, 0.5364, 0.4836], ["O", 0.3374, 0.4198, 0.8002], ["O", 0.8501, 0.7367, 0.3839], ["O", 0.8459, 0.4159, 0.024], ["O", 0.1973, 0.9324, 0.0714], ["Y", 0.146, 0.9874, 0.2411], ["Y", 0.203, 0.7589, 0.0149], ["Y", 0.481, 0.0531, 0.3525], ["O", 0.3617, 0.9768, 0.905], ["O", 0.7791, 0.9928, 0.7], ["Y", 0.7183, 0.0451, 0.1346], ["O", 0.1019, 0.1333, 0.3644], ["O", 0.1087, 0.1506, 0.1071], ["Y", 0.163, 0.0392, 0.5278], ["O", 0.7019, 0.4762, 0.3347], ["O", 0.3504, 0.2947, 0.0538], ["O", 0.3508, 0.6982, 0.806], ["O", 0.3254, 0.6677, 0.5618], ["O", 0.2597, 0.9425, 0.6612], ["Y", 0.4745, 0.8315, 0.8444], ["Y", 0.4579, 0.6457, 0.1326], ["Y", 0.6611, 0.7978, 0.3606], ["O", 0.3376, 0.7949, 0.188], ["O", 0.1729, 0.3873, 0.3526], ["O", 0.8576, 0.5881, 0.1901], ["O", 0.7038, 0.9958, 0.4025], ["La", 0.9009, 0.8709, 0.833], ["Y", 0.9882, 0.5462, 0.6836], ["Y", 0.2174, 0.3053, 0.67], ["Y", 0.8873, 0.0249, 0.3886], ["O", 0.1954, 0.8787, 0.4095], ["O", 0.0685, 0.4963, 0.8454], ["O", 0.3117, 0.5837, 0.3282], ["O", 0.6308, 0.6207, 0.0579], ["O", 0.5733, 0.2003, 0.9676], ["O", 0.5403, 0.0606, 0.1735], ["O", 0.483, 0.2519, 0.3392], ["O", 0.6492, 0.7674, 0.8276], ["O", 0.9922, 0.8984, 0.2883], ["Y", 0.8678, 0.5474, 0.3736], ["La", 0.9362, 0.5777, 0.978], ["La", 0.5053, 0.4864, 0.3702], ["Y", 0.029, 0.7879, 0.4497], ["O", 0.2981, 0.1748, 0.5696], ["O", 0.2859, 0.59, 0.0644], ["O", 0.3206, 0.0598, 0.2511], ["O", 0.0589, 0.6138, 0.3695], ["O", 0.5911, 0.5262, 0.7089], ["O", 0.1138, 0.8132, 0.858], ["Y", 0.715, 0.6633, 0.6912], ["La", 0.7351, 0.2711, 0.3686], ["O", 0.7813, 0.2321, 0.7499], ["La", 0.1588, 0.0541, 0.9191], ["Y", 0.7007, 0.3787, 0.6696], ["Y", 0.6653, 0.1047, 0.8287], ["Y", 0.4115, 0.5529, 0.6936], ["O", 0.8708, 0.7708, 0.0038], ["O", 0.1062, 0.4056, 0.1162], ["O", 0.0782, 0.1895, 0.6165], ["O", 0.9928, 0.9559, 0.5406]]}, "run_times": ["r²SCAN and HSE06 on the channel's crystal in our DFT code (4 atoms): 11 s on 16 vCPUs (Intel Xeon).", "melt, quench and vibrations of the glass with PET-MAD, 6 runs (100 atoms): 1,432 to 2,539 s each on 4 vCPUs (AMD EPYC).", "r²SCAN relaxation of the glass in our DFT code, 6 runs (100 atoms): 116 to 353 s each on 16 vCPUs (AMD EPYC, Intel Xeon).", "levels of the glass in our DFT code, once with HSE06 and twice with dielectric-dependent PBE0, 6 runs (100 atoms): 245 to 661 s each on 16 vCPUs (AMD EPYC, Intel Xeon).", "melt and quench of the insulator on the channel with PET-MAD, 10 runs (277 atoms): 1,016 to 1,407 s each on 16 vCPUs (AMD EPYC, Intel Xeon).", "r²SCAN relaxation of the stack in our DFT code, 10 runs (367 atoms): 399 to 888 s each on 16 vCPUs (AMD EPYC, Intel Xeon)."]}